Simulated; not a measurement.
{"material": "amorphous SiO₂/largely crystalline HfO₂ with an oxide layer of 50% Ba and 50% Sr", "family": "dipole layers between amorphous silica and largely crystalline hafnia", "design": {"dopant": "Ba", "codopant": "Sr", "share": 50}, "added_cations_1e14_per_cm2": {"Ba": 3.63, "Sr": 3.63}, "method": "Learned potentials made this structure. NEP89 quenched the two films, and PET-MAD relaxed them, and then, with every mass set to 25 u, melted the middle of the stack at 5000 K, held it at 3200 K for 4.5 ps, cooled it to 1400 K in 9 ps and then to 100 K, and relaxed it. r²SCAN at 500 eV (PAW, Γ point, dipole correction) then relaxed it for up to 12 steps, towards 0.12 eV/Å. Atoms tagged 0 stayed where the potentials put them, and those tagged 2 moved as one body. The undoped stacks' and crystalline oxides' values were calculated beforehand in the DFT code, with the same PAW files. A threshold shift is the vacuum step of a blank, which is the same stack with a layer of HfO₂, less this stack's.", "check_against_measurements": "This method missed its check: for six elements, differences between mean shifts were 0.32 V off, where 0.25 was allowed and predicting no change gives 0.44. That supports a large change's direction, and not its size. The other quantities are unchecked. No measured shift was compared for Ba. Measured with Sr alone, in other stacks: the most negative of five caps of unknown dose (Kirsch et al., Applied Physics Letters, 2008), whose shifts were 0.25 to 0.6 V in size (Sivasubramani et al., VLSI Symposium 2007).", "limits": "There is no silicon channel, gate metal or fixed charge, and the layer was put at the interface by hand. The potentials have no explicit long-range electrostatics. PET-MAD's energies favour large dipoles more than r²SCAN's do, so it probably exaggerates differences between layers. The slab's free faces can set its gap. The melt's height is fixed by an assumed volume for each oxide, which the added thickness mostly repeats.", "note": "This is one small glass. Its step scatters from glass to glass by 0.6 to 1.2 V, depending on the layer, so only the mean of many is a prediction. A state's shares are as the DFT code divides it among the atoms, and another division would give other shares.", "zero_of_the_shifts": "The blank only adds HfO₂ to HfO₂, which should shift nothing, yet its vacuum step lies 0.26 ± 0.05 V from that of the stack with no layer, for an unknown cause. So the zero of these shifts is unsure by about that much, and those from the blank were mostly more negative than the measured ones.", "threshold_shift_of_all_cells_V": {"mean": -1.174, "standard_error": 0.09, "cells": 127, "mean_from_the_stack_with_no_layer": -0.912}, "r2SCAN": {"vacuum_step_hafnia_less_silica_eV": 0.371, "slab_gap_eV": 3.673, "highest_filled_state_shares": {"Si": 0.0, "O": 0.93, "Hf": 0.04, "Sr": 0.02, "Ba": 0.0}, "lowest_empty_state_shares": {"Si": 0.26, "O": 0.7, "Hf": 0.0, "Sr": 0.01, "Ba": 0.02}, "threshold_shift_V": -1.897, "largest_force_left_eV_per_angstrom": 0.115, "dopants": {"Ba": {"effective_coordination_number": 5.33, "oxygen_bond_angstrom": 2.687, "share_of_its_oxygens_on_Si": 0.77, "share_of_its_oxygens_on_Hf": 0.27}, "Sr": {"effective_coordination_number": 5.38, "oxygen_bond_angstrom": 2.478, "share_of_its_oxygens_on_Si": 0.65, "share_of_its_oxygens_on_Hf": 0.5}}, "Si_O_Si_bridges": 41, "oxygens_on_one_Si": 14, "O_O_bonds": 0}, "structure_from_the_learned_potentials": {"cell_angstrom": [10.5, 10.5, 30.0], "elements": "Si Si O O Si O Si O Si Si O O O O O O Si O O Si O O Si O O O O O Si O O O O Si O O Si Si O O Si O Si Si O O Si Si O O O O O O Si O O O O O O O Si O O Si O Si Si O O Si O O O Hf Hf O Hf Hf O Hf Hf O O O O O O Hf O O O O O O O O O Hf Hf O O O Hf Hf O O O Hf O O O O Hf O Hf O O Hf Hf O Hf Hf Hf Hf O O O O O Hf O Hf O O O O O Hf O O O Hf O Sr O Ba Ba O Sr Sr Ba O Ba Sr O O O O", "tags": "1010111100011110001000011011000000011001111000111010100111000110000100011122122211121221221112212221211211121222212111221211212111222211212111221111111111111111", "positions_angstrom": [[0.843, 5.986, 15.875], [3.743, 7.962, 6.493], [1.158, 7.467, 15.123], [6.683, 7.696, 8.388], [1.03, 8.982, 15.848], [1.209, 7.745, 9.887], [4.33, 9.881, 12.466], [2.704, 5.661, 9.59], [7.82, 4.75, 7.546], [2.595, 2.684, 7.822], [5.491, 1.182, 6.659], [1.0, 4.844, 14.656], [6.584, 6.375, 13.394], [0.908, 10.232, 9.379], [7.04, 9.923, 10.266], [7.615, 5.301, 9.064], [2.109, 6.927, 8.802], [10.08, 1.79, 8.658], [6.338, 6.83, 10.822], [6.416, 6.373, 9.272], [4.412, 10.348, 8.621], [3.906, 3.559, 8.141], [4.159, 0.345, 7.085], [7.712, 8.58, 12.438], [0.011, 2.825, 16.128], [9.396, 4.462, 7.382], [4.435, 0.423, 13.679], [4.841, 0.31, 11.15], [6.806, 7.455, 6.776], [1.114, 6.364, 7.67], [6.284, 1.548, 9.155], [2.072, 2.208, 9.258], [2.573, 7.153, 5.64], [4.028, 4.717, 9.262], [5.128, 5.672, 8.609], [1.941, 5.871, 17.074], [0.045, 8.856, 9.586], [6.64, 1.864, 7.59], [7.368, 5.939, 6.52], [0.574, 10.071, 14.791], [5.663, 5.714, 14.666], [9.834, 5.975, 16.357], [8.215, 9.754, 11.424], [9.496, 8.738, 6.848], [3.752, 9.564, 6.193], [1.523, 3.654, 7.149], [9.53, 2.072, 12.194], [0.754, 1.334, 9.652], [4.462, 4.19, 10.69], [0.493, 5.216, 5.453], [5.161, 8.454, 12.525], [6.892, 3.44, 7.313], [0.326, 1.642, 11.191], [9.544, 8.254, 8.409], [1.056, 6.641, 6.078], [9.589, 9.12, 10.841], [8.65, 0.607, 12.245], [4.216, 6.418, 14.618], [3.296, 7.754, 8.057], [2.926, 1.389, 6.931], [8.011, 1.134, 7.193], [10.408, 2.452, 13.56], [0.872, 3.173, 14.836], [10.473, 7.84, 5.895], [5.292, 7.533, 6.16], [9.605, 1.288, 7.164], [10.063, 10.273, 6.783], [5.628, 0.173, 9.749], [0.107, 3.94, 6.445], [7.954, 8.522, 6.306], [10.096, 2.412, 6.056], [6.467, 7.532, 12.285], [0.456, 9.302, 20.734], [5.816, 4.023, 18.856], [1.828, 3.987, 22.73], [8.548, 0.486, 24.112], [7.065, 2.288, 18.899], [4.546, 7.492, 22.537], [3.301, 0.488, 24.122], [5.962, 2.238, 23.012], [3.314, 3.174, 18.58], [1.374, 9.258, 18.708], [1.788, 2.14, 19.372], [9.799, 3.99, 22.526], [8.472, 2.271, 20.449], [9.798, 0.489, 22.53], [4.597, 2.242, 24.488], [5.647, 0.651, 18.87], [4.547, 0.492, 22.534], [0.715, 5.738, 23.012], [3.135, 2.248, 20.896], [8.202, 0.377, 18.771], [5.716, 2.262, 20.844], [9.796, 7.489, 22.527], [1.827, 7.49, 22.732], [0.429, 2.204, 20.922], [9.845, 2.241, 24.486], [7.405, 9.239, 24.536], [7.405, 5.734, 24.541], [6.845, 9.318, 18.978], [5.962, 9.238, 23.014], [0.702, 3.967, 19.047], [5.728, 4.101, 14.482], [2.154, 2.238, 24.547], [9.48, 7.535, 20.421], [9.516, 0.466, 20.385], [3.211, 5.546, 20.255], [2.156, 9.239, 24.546], [0.355, 0.673, 18.758], [3.3, 7.488, 24.124], [7.077, 0.488, 22.72], [4.547, 3.996, 22.536], [1.827, 0.488, 22.734], [5.348, 9.224, 20.723], [0.714, 2.238, 23.015], [8.329, 4.172, 18.728], [7.026, 5.709, 19.277], [5.695, 5.688, 20.894], [9.846, 9.234, 24.486], [8.551, 7.485, 24.113], [9.627, 4.008, 20.375], [7.404, 2.236, 24.535], [4.412, 0.631, 20.435], [4.353, 7.311, 20.418], [0.713, 9.238, 23.015], [1.59, 5.829, 19.08], [7.077, 3.988, 22.722], [2.854, 7.881, 19.228], [6.457, 6.161, 16.027], [10.4, 9.046, 17.045], [7.074, 7.486, 22.728], [3.3, 3.988, 24.123], [9.846, 5.736, 24.483], [8.55, 3.986, 24.111], [8.412, 5.748, 20.734], [6.544, 9.15, 17.082], [4.597, 5.739, 24.498], [0.44, 5.766, 20.882], [2.154, 5.739, 24.543], [4.364, 3.836, 20.277], [2.839, 9.328, 12.226], [8.344, 9.239, 20.649], [4.599, 9.241, 24.492], [5.96, 5.736, 23.019], [2.36, 9.243, 16.776], [9.406, 0.792, 16.635], [2.8, 0.22, 19.296], [4.547, 2.062, 16.046], [5.992, 2.944, 12.079], [7.231, 2.166, 16.948], [4.403, 7.741, 16.742], [1.827, 0.742, 13.217], [8.246, 4.102, 15.734], [0.349, 7.418, 18.941], [2.626, 6.81, 12.73], [8.308, 7.763, 16.287], [2.331, 2.544, 14.713], [8.504, 3.189, 11.847], [5.568, 7.262, 18.876], [8.088, 7.461, 18.803]]}, "structure_after_r2SCAN": {"cell_angstrom": [10.5, 10.5, 30.0], "elements": "Si Si O O Si O Si O Si Si O O O O O O Si O O Si O O Si O O O O O Si O O O O Si O O Si Si O O Si O Si Si O O Si Si O O O O O O Si O O O O O O O Si O O Si O Si Si O O Si O O O Hf Hf O Hf Hf O Hf Hf O O O O O O Hf O O O O O O O O O Hf Hf O O O Hf Hf O O O Hf O O O O Hf O Hf O O Hf Hf O Hf Hf Hf Hf O O O O O Hf O Hf O O O O O Hf O O O Hf O Sr O Ba Ba O Sr Sr Ba O Ba Sr O O O O", "tags": "1010111100011110001000011011000000011001111000111010100111000110000100011122122211121221221112212221211211121222212111221211212111222211212111221111111111111111", "positions_angstrom": [[0.383, 5.935, 15.322], [3.743, 7.962, 6.493], [0.693, 7.347, 14.462], [6.683, 7.696, 8.388], [0.405, 8.857, 15.156], [1.19, 7.726, 9.876], [4.176, 9.772, 12.327], [2.698, 5.656, 9.571], [7.82, 4.75, 7.546], [2.595, 2.684, 7.822], [5.491, 1.182, 6.659], [0.584, 4.689, 14.242], [6.506, 6.448, 13.504], [0.894, 10.22, 9.382], [7.006, 9.805, 10.129], [7.615, 5.301, 9.064], [2.109, 6.927, 8.802], [10.08, 1.79, 8.658], [6.323, 6.766, 10.835], [6.416, 6.373, 9.272], [4.412, 10.348, 8.621], [3.906, 3.559, 8.141], [4.159, 0.345, 7.085], [7.607, 8.566, 12.406], [-0.046, 2.613, 15.954], [9.396, 4.462, 7.382], [4.134, 0.267, 13.566], [4.861, 0.247, 11.117], [6.806, 7.455, 6.776], [1.114, 6.364, 7.67], [6.284, 1.548, 9.155], [2.072, 2.208, 9.258], [2.573, 7.153, 5.64], [4.028, 4.717, 9.262], [5.128, 5.672, 8.609], [1.494, 5.884, 16.488], [0.032, 8.845, 9.601], [6.64, 1.864, 7.59], [7.368, 5.939, 6.52], [-0.091, 9.877, 14.053], [5.409, 5.585, 14.547], [9.376, 5.953, 15.79], [8.127, 9.686, 11.343], [9.496, 8.738, 6.848], [3.752, 9.564, 6.193], [1.523, 3.654, 7.149], [9.336, 2.038, 12.019], [0.748, 1.326, 9.641], [4.412, 4.194, 10.693], [0.493, 5.216, 5.453], [5.044, 8.38, 12.442], [6.892, 3.44, 7.313], [0.231, 1.633, 11.14], [9.544, 8.254, 8.409], [1.056, 6.641, 6.078], [9.542, 9.086, 10.828], [8.416, 0.622, 12.035], [3.995, 6.303, 14.341], [3.296, 7.754, 8.057], [2.926, 1.389, 6.931], [8.011, 1.134, 7.193], [10.015, 2.298, 13.484], [0.628, 3.046, 14.571], [10.473, 7.84, 5.895], [5.292, 7.533, 6.16], [9.605, 1.288, 7.164], [10.063, 10.273, 6.783], [5.636, 0.137, 9.716], [0.107, 3.94, 6.445], [7.954, 8.522, 6.306], [10.096, 2.412, 6.056], [6.371, 7.5, 12.285], [-0.203, 9.229, 20.018], [5.163, 3.854, 18.086], [1.129, 3.894, 21.991], [7.849, 0.392, 23.373], [6.473, 2.173, 18.222], [3.847, 7.398, 21.798], [2.602, 0.395, 23.383], [5.263, 2.144, 22.272], [2.641, 3.165, 17.832], [0.715, 9.183, 18.046], [1.092, 2.095, 18.555], [9.1, 3.897, 21.787], [7.812, 2.176, 19.769], [9.098, 0.395, 21.791], [3.898, 2.148, 23.749], [4.978, 0.584, 18.119], [3.848, 0.398, 21.795], [0.016, 5.645, 22.273], [2.46, 2.177, 20.099], [7.558, 0.269, 18.078], [5.046, 2.166, 20.11], [9.097, 7.396, 21.788], [1.128, 7.396, 21.993], [-0.226, 2.105, 20.158], [9.146, 2.147, 23.747], [6.706, 9.146, 23.797], [6.706, 5.64, 23.802], [6.203, 9.21, 18.286], [5.263, 9.145, 22.275], [0.036, 3.948, 18.366], [5.506, 4.044, 14.133], [1.455, 2.145, 23.808], [8.776, 7.42, 19.692], [8.866, 0.368, 19.682], [2.549, 5.473, 19.608], [1.456, 9.145, 23.807], [-0.318, 0.548, 18.042], [2.6, 7.395, 23.384], [6.378, 0.394, 21.981], [3.848, 3.902, 21.797], [1.128, 0.395, 21.994], [4.691, 9.152, 19.999], [0.015, 2.144, 22.276], [7.702, 4.014, 17.968], [6.329, 5.611, 18.343], [5.042, 5.579, 20.09], [9.147, 9.141, 23.747], [7.852, 7.391, 23.374], [8.944, 3.937, 19.652], [6.705, 2.142, 23.796], [3.732, 0.556, 19.695], [3.718, 7.213, 19.714], [0.014, 9.144, 22.276], [0.949, 5.771, 18.454], [6.378, 3.895, 21.982], [2.211, 7.836, 18.562], [6.104, 5.814, 16.012], [9.78, 8.907, 16.338], [6.375, 7.392, 21.989], [2.6, 3.894, 23.384], [9.147, 5.642, 23.744], [7.851, 3.892, 23.372], [7.713, 5.646, 19.874], [5.926, 9.06, 16.371], [3.898, 5.645, 23.759], [-0.266, 5.693, 20.181], [1.455, 5.645, 23.804], [3.71, 3.753, 19.536], [2.735, 9.202, 11.921], [7.672, 9.143, 19.955], [3.9, 9.147, 23.753], [5.261, 5.642, 22.28], [1.713, 9.254, 16.048], [8.87, 0.679, 15.969], [2.142, 0.157, 18.53], [4.14, 2.055, 15.741], [5.892, 2.777, 11.986], [6.762, 2.03, 16.262], [3.716, 7.876, 16.174], [1.622, 0.534, 13.028], [8.037, 3.926, 15.291], [-0.298, 7.342, 18.262], [2.448, 6.584, 12.409], [7.737, 7.679, 15.638], [2.081, 2.515, 14.232], [8.389, 3.193, 11.587], [4.914, 7.236, 18.161], [7.443, 7.426, 18.066]]}, "run_times": ["melt and quench of 2 cells with the learned potential PET-MAD, 64 runs (160 atoms): 2,020 to 5,320 s each on 4 vCPUs (AMD EPYC, Intel Xeon).", "r²SCAN relaxation, 127 runs (160 atoms): 115 to 1,219 s each on 16 vCPUs (AMD EPYC, Intel Xeon).", "HSE06 single point, 4 runs (160 atoms): 393 to 486 s each on 16 vCPUs (AMD EPYC)."]}